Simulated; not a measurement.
{"formula": "VNi3", "space_group": "I4/mmm", "property": "relaxed structure and ground state", "method": {"name": "RPBE", "program": "dft", "in_general": "The crystal is relaxed with density functional theory in a plane-wave PAW code, using RPBE, a GGA functional, with spin. DFT starts from a learned potential's guess (PET-MAD or PET-OMat) where that lies near the starting structure, and from the starting structure too where the guess goes far. A few collinear magnetic orders are tried wherever a moment survives, and the relaxation keeps the starting symmetry unless such an order lowers it. All this is at 0 K, for perfectly ordered crystals, without zero-point energy, spin–orbit coupling, a Hubbard U or long-range dispersion forces."}, "values": {"volume_Å3_per_atom": 11.52, "density_g_per_cm3": 8.18, "formation_energy_eV_per_atom": -0.235, "band_gap_eV": 0.0, "magnetic_order": "none"}, "structure": {"cell": {"a": 3.56, "c": 7.272}, "sites": [["V", "2a", 0, 0, 0], ["Ni", "2b", 0, 0, 0.5], ["Ni", "4d", 0, 0.5, 0.25]], "relaxed_in": "RPBE", "starting_structure": "a measured one from the Crystallography Open Database", "before_relaxation": {"space_group": "I4/mmm", "cell": {"a": 3.54, "c": 7.22}, "sites": [["V", "2a", 0, 0, 0], ["Ni", "2b", 0, 0, 0.5], ["Ni", "4d", 0, 0.5, 0.25]]}}, "measured": ["Measured at an unlisted temperature: a = 3.540 Å and c = 7.220 Å (High Temp. Alloys: Theory Des., Conf. Proc., page 115, 1984; COD 1537762). The relaxed volume is 1.9% larger."], "notes_on_the_results": {"notes": ["Relaxed VNi₃: space group I4/mmm, 4 atoms in the primitive cell, 11.52 Å³ per atom, 8.18 g/cm³", "Neighbours: V has 12 Ni (4 at 2.52 and 8 at 2.54 Å) [cuboctahedron]. Ni1 has 4 V at 2.52 Å and 8 Ni at 2.54 Å [cuboctahedron]. Ni2 has 8 Ni (4 at 2.52 and 4 at 2.54 Å) and 4 V at 2.54 Å [cuboctahedron]. The shortest V–V distance is 3.56 Å.", "Formation energy: −0.235 eV per atom, from bcc V (space group Im-3m) and ferromagnetic fcc Ni (space group Fm-3m).", "Magnetism: no moments. No lower state came from starting with parallel or opposed spins.", "Band gap (RPBE): none, so it is a metal. The density of states at the Fermi level, averaged over about 0.1 eV, is 0.65 per eV per atom."]}, "run_times": {"this_calculation": ["RPBE single point, 10 runs: from 4 s (4 atoms, 200 k-points, spin-polarised) to 12 s (8 atoms, 500 k-points, spin-polarised, light settings) on 4 vCPUs (AMD EPYC), summing to 58 s.", "RPBE relaxation, 2 runs (4 atoms): 7 s (864 k-points, 6 steps) and 16 s (4,800 k-points, 4 steps) on 4 vCPUs (AMD EPYC).", "RPBE single point with band energies (4 atoms, 972 k-points, bands at 392 k-points): 6 s on 4 vCPUs (AMD EPYC).", "Together these used 5.8 vCPU-minutes."]}}